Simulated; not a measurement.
{"material": "amorphous Ge₂₁P₉Se₇₀", "nominal_atomic_percent": {"Ge": 21.0, "P": 9.0, "Se": 70.0}, "how_its_cells_were_made": "A learned potential (a NEP) cooled 6 melts of about 100 atoms (starting temperature 1200 K) at 0.7 K/ps, under 0.3 GPa, and another, PET-MAD, annealed them. VASP, in r²SCAN+rVV10 without spin, then relaxed each glass's atoms and volume at 0 K. The melts were cooled under a load, which was chosen to bring six trial glasses near their measured densities. So fast a quench leaves more disorder than a real glass has, and the composition may really crystallise or unmix.", "cells": 6, "density": {"method": "The volume that VASP's r²SCAN+rVV10 gave after the learned potential's quench.", "known_error": "It was about 4% under the measured density in 32 chalcogenide glasses and films.", "g_per_cm3": 4.0}, "thermal_conductivity": {"method": "Calculated by the harmonic theory of Allen and Feldman, in r²SCAN+rVV10 without spin, by our plane-wave PAW DFT code. That relaxed each cell's atoms again at its volume, to 0.003 eV/Å, and found its force constants by perturbation theory, at 300 eV and Γ. They were interpolated to 4×4×4 wavevectors, with the long-ranged forces of the Born charges. A mode's diffusivity sums its couplings to the others by the heat flux, and we gave that sum's delta function a Gaussian's standard deviation of 0.4 to 0.43 meV, which is four spacings of the lower half of the modes. The modes have Bose–Einstein statistics, and the structure is frozen at every temperature. Anharmonicity, the long free paths of sound waves, any electrons' heat and a film's interfaces are left out.", "known_error": "It usually reads low, and it failed its check on changes. For about 35 chalcogenide glasses and films at room temperature, it gave a median of about 0.75 of the measured value, and 0.6 to 1.15 for eight in ten. Most bulk selenides read about 0.7, as did Ge₂Sb₂Te₅, the best-measured film, while one laboratory's films and two Te-rich glasses mostly read high. It followed the changes among bulk Ge–Ga–Se glasses, but among like tellurides it did worse than assuming none. Other temperatures are unchecked, and many such glasses soften or crystallise below 600 K.", "numerical_tests": "In tests on about ten chalcogenide cells, another k-point moved the value at 300 K by up to 4%, and the recommended 500 eV by about 1% at most. Leaving out the Born charges' forces lowered it by 2 to 6%. VASP's force constants, with our own sum, gave 7% more in one cell. Twice the atoms moved GeSe₂'s by −1 ± 3%.", "at_300_k_w_per_m_k": 0.141, "its_standard_error_over_the_cells": 0.003, "by_cell_at_300_k_w_per_m_k": {"1": 0.148, "2": 0.148, "3": 0.132, "4": 0.144, "5": 0.142, "6": 0.13}, "thermal_diffusivity_at_300_k_mm2_per_s": 0.111, "by_temperature_w_per_m_k": {"100 K": 0.125, "150 K": 0.133, "200 K": 0.137, "250 K": 0.139, "300 K": 0.141, "400 K": 0.142, "500 K": 0.143, "600 K": 0.143}}, "minimum_thermal_conductivity": {"method": "Cahill and Pohl's formula, for comparison, with the speeds of sound from Voigt's averages of VASP's r²SCAN+rVV10 elastic constants. For those a learned potential proposed how the ions follow a strain.", "known_error": "It reads high. For about 35 chalcogenides, the value at 300 K was a median 1.3 times the measured one, and 1.1 to 2.1 for eight in ten. Such cells' Young's moduli average about 14% under the measured ones, so the speeds are probably a little low.", "longitudinal_and_transverse_speeds_km_per_s": [2.12, 1.16], "at_300_k_w_per_m_k": 0.25, "at_high_temperature_w_per_m_k": 0.25}, "thermodynamics": {"method": "Our harmonic sums over the same r²SCAN+rVV10 modes of our DFT code, at constant volume.", "known_error": "They weren't checked against measurements. They leave out anharmonicity, expansion, the glass transition and the configurational entropy.", "heat_capacity_j_per_g_k": {"100 K": 0.221, "150 K": 0.269, "200 K": 0.294, "250 K": 0.309, "300 K": 0.317, "400 K": 0.327, "500 K": 0.331, "600 K": 0.334}, "vibrational_entropy_at_300_k_j_per_k_and_mole_of_atoms": 39.4, "zero_point_energy_mev_per_atom": 30.2}, "vibrations": {"method": "Our sums over the same harmonic r²SCAN+rVV10 modes and Allen–Feldman diffusivities of our DFT code, with the cells pooled. A participation ratio is 1 where all atoms share a mode's energy equally.", "known_error": "They weren't checked against measurements. In four cells of various glasses, VASP's wavenumbers agreed within about 5 cm⁻¹ (root mean square). So small a cell describes the lowest band poorly, and overstates a localised mode's participation ratio.", "columns": ["per cent of the modes", "their mean diffusivity in mm²/s", "per cent of the conductivity at 300 K", "their mean participation ratio at Γ", "per cent of the infrared intensity at Γ, by the Born charges of every cell"], "by_wavenumber_per_cm": {"0 to 50": [15.8, 0.289, 44.1, 0.43, 0.6], "50 to 100": [24.4, 0.154, 36.0, 0.42, 3.3], "100 to 150": [15.3, 0.072, 10.4, 0.32, 3.2], "150 to 200": [6.9, 0.013, 0.8, 0.11, 3.2], "200 to 250": [7.6, 0.01, 0.7, 0.08, 15.2], "250 to 300": [17.3, 0.045, 6.6, 0.17, 49.6], "300 to 350": [7.6, 0.02, 1.2, 0.09, 12.5], "350 to 400": [4.1, 0.007, 0.2, 0.03, 7.4], "400 to 450": [0.4, 0.001, 0.0, 0.02, 0.9], "450 to 500": [0.3, 0.005, 0.0, 0.02, 2.3], "500 to 550": [0.2, 0.006, 0.0, 0.02, 1.8]}}, "dielectric_response": {"method": "Perturbation theory in r²SCAN+rVV10 by our DFT code, on one shifted k-point, with the ions' part from the harmonic modes at Γ. One soft mode can dominate that part in a cell, so these are medians over every cell.", "known_error": "These weren't checked against measurements, and defect levels in a quenched cell's gap can inflate them. In 99 chalcogenide cells the electronic constant was a median 6% above that of a method in VASP, and the static one 9%. In cell 5, the program warned that the k-points may be too few for this response.", "electronic_dielectric_constant": 6.39, "static_dielectric_constant": 8.54, "mean_born_charges_e": {"Ge": 2.39, "P": 1.44, "Se": -0.9}}, "run_times": ["r²SCAN+rVV10 relaxation, perturbation theory with a field and Allen–Feldman sums in our DFT code, 6 runs (98 to 102 atoms): 960 to 1,457 s each on 16 vCPUs (AMD EPYC)."]}